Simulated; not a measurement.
{"formula": "MnRhZnGa", "space_group": "F-43m", "property": "magnetocrystalline anisotropy and orbital moments", "method": {"name": "r²SCAN with spin–orbit coupling, by second variation with a local stand-in for r²SCAN's exchange–correlation kernel in the spins' response", "program": "dft", "known_error": "We haven't tested its orbital moments against measurements."}, "notes": ["Orbital moments are means over a site's atoms, within atomic spheres, in second variation, and positive where parallel to the atom's spin.", "The finest k-mesh has 729 points, with 43 empty bands and a smearing of 0.1 eV.", "The remaining notes are on the crystal's structure and ground state.", "r²SCAN can give a metal moments that are too large, or that the real one lacks, and can choose the wrong order."], "values": {"anisotropy_constant_MJ_per_m3": null, "spin_magnetisation_T": 0.8, "orbital_moments_μB": {"spins along a": {"Mn": 0.013, "Rh": 0.002}}}, "structure": {"cell": {"a": 6.033}, "sites": [["Mn", "4a", 0, 0, 0], ["Rh", "4b", 0.5, 0.5, 0.5], ["Zn", "4c", 0.25, 0.25, 0.25], ["Ga", "4d", 0.75, 0.75, 0.75]], "relaxed_in": "r²SCAN", "starting_structure": "a calculated one from the Open Quantum Materials Database"}, "ground_state": {"method": "r²SCAN", "program": "dft", "energy_above_hull_meV_per_atom": 15, "magnetic_order": "ferromagnetic"}, "notes_on_the_results": {"notes": ["Spin–orbit coupling is added to the collinear state by second variation. In r²SCAN the spin moments within atomic spheres are Mn 3.73, Rh 0.15, Zn −0.04, Ga −0.07 μB.", "The crystal and its order are cubic, so to second order in the coupling no direction is favoured. The fourth-order constant that is left isn't calculated. In a metal it is usually some hundredths of a MJ/m³, but can be much more where an atom has a large orbital moment."]}, "run_times": {"this_property": ["r²SCAN single point with force-theorem magnetic anisotropy (4 atoms, 9×9×9 k-mesh, spin-polarised): 43 s on 4 vCPUs (Intel Xeon)."]}}